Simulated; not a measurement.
{"formula": "SrMnP2O7", "space_group": "P2_1/c", "property": "lattice thermal conductivity", "of": {"temperature_K": 600}, "method": {"name": "the phonons' Boltzmann equation with three-phonon, four-phonon and isotope scattering but none by spins, and wave-like tunnelling between branches, on forces from r²SCAN+U", "program": "The DFT code, phono3py 4.13 and FourPhonon 1.3, with our own scripts for the force constants", "known_error": "In our test of r²SCAN near 300 K on 7 crystals with such strongly damped phonons, it was typically a factor of 1.4 from the measured value, and mostly too low. None of those was a metal or a magnet, or held hydrogen."}, "notes": ["The crystal is taken as perfectly ordered, and any mixing of its elements on one kind of site, as in a solid solution, would usually lower the conductivity, and greatly if their masses differ widely.", "The conductivity is a mean over directions, for the perfect lattice as it is at 0 K, whether or not that survives to this temperature.", "The force constants were fitted to the forces in 36 randomly displaced supercells, with Born charges found by perturbation theory with PBEsol+U, on the crystal as relaxed in that, with a U of 3.9 eV on Mn.", "The forces are those of the antiferromagnetic state that was calculated, at 0 K. Heat that the spins carry is left out, and so is their scattering of phonons. That scattering would lower the lattice's part, above all where the spins are disordered. In our test at 300 K, MnF₂, MnO and MnTe, and NiO and Fe₂O₃ with a U, came out at 0.7 to 1.4 times their measured conductivities, but Cr₂O₃ at 3.4 times.", "The strongest bonds set the cubic forces' share, which says little of a loosely held atom.", "The carriers' medians are weighted by the heat that each mode carries, and that of the free path needn't be the product of the other two. These medians follow whichever modes still carry the heat, so more scattering can raise them.", "Branches are counted from the lowest at each wavevector.", "The phonons' mesh has 105 wavevectors, and a listed mode's share of the heat is that of all its equivalent wavevectors together. The modes nearest Γ also stand for the longer waves that the mesh misses, so their shares, and those of the lowest frequencies, depend on the mesh. The four-phonon rates are sampled at random, so the lifetime and share of a mode that is scattered mostly that way can be far off.", "Tunnelling between branches is in the conductivity, and is left out of the shares of the heat and of the medians.", "The heat capacity and the diffusivity too are the vibrations' alone.", "Wavevectors q are in the reciprocal axes of the conventional cell.", "The remaining notes are on the crystal's structure and ground state.", "In our tests on oxides of divalent Mn or Ni, the gap in r²SCAN with a U was mostly too narrow, by up to 1.8 eV.", "r²SCAN+U can choose the wrong magnetic order, or give one to a crystal that really has none."], "caution": "Some of these results are doubtful; see the notes after them.", "values": {"conductivity_W_per_m_K": 1.4, "conductivity_by_axis_W_per_m_K": {"a": 1.4, "b": 1.5, "c": 1.1}, "principal_conductivities_W_per_m_K": [1.1, 1.5, 1.5], "isotopically_pure_conductivity_W_per_m_K": 1.4, "conductivity_in_100_nm_grains_W_per_m_K": 1.3, "conductivity_by_axis_within_one_100_nm_grain_W_per_m_K": {"a": 1.3, "b": 1.4, "c": 1.0}, "frequency_below_which_heat_is_carried_in_100_nm_grains_cm-1": {"50%": 56, "90%": 166}, "percent_of_heat_by_the_lowest_three_branches_in_100_nm_grains": 61, "lattice_thermal_diffusivity_mm2_per_s": 0.5, "isochoric_heat_capacity_MJ_per_m3_K": 2.73, "heat_carriers": {"median_free_path_nm": 8.8, "median_speed_km_per_s": 2.7, "median_lifetime_ps": 3.3, "percent_of_heat_capacity_that_carries_half_the_heat": 0.42}, "frequency_below_which_heat_is_carried_cm-1": {"50%": 52, "90%": 150}, "percent_of_heat_by_frequency_cm-1": {"0 to 50": 44, "50 to 100": 39, "100 to 150": 8, "150 to 200": 3, "200 to 250": 1, "250 to 300": 1, "over 300": 4}, "percent_of_heat_by_branch": {"1": 23, "2": 25, "3": 16, "4": 8, "5": 5, "6": 1, "7 to 132": 21}, "modes_that_carry_the_most_heat": [{"branch": 3, "at": "q = (0, 1/5, 0)", "equivalent_wavevectors": 2, "frequency_cm-1": 45, "speed_km_per_s": 5.1, "lifetime_ps": 6.3, "percent_of_heat": 4.7}, {"branch": 4, "at": "q = (1/7, 0, 1/21)", "equivalent_wavevectors": 2, "frequency_cm-1": 60, "speed_km_per_s": 5.4, "lifetime_ps": 3.9, "percent_of_heat": 4.1}, {"branch": 3, "at": "q = (1/7, 0, −2/7)", "equivalent_wavevectors": 2, "frequency_cm-1": 53, "speed_km_per_s": 5.1, "lifetime_ps": 4.7, "percent_of_heat": 4.0}, {"branch": 1, "at": "q = (0, 0, 1/3)", "equivalent_wavevectors": 2, "frequency_cm-1": 26, "speed_km_per_s": 2.9, "lifetime_ps": 12, "percent_of_heat": 3.4}, {"branch": 2, "at": "q = (0, 1/5, 0)", "equivalent_wavevectors": 2, "frequency_cm-1": 27, "speed_km_per_s": 3.4, "lifetime_ps": 8.8, "percent_of_heat": 3.0}, {"branch": 2, "at": "q = (1/7, 1/5, −2/7)", "equivalent_wavevectors": 4, "frequency_cm-1": 41, "speed_km_per_s": 3.2, "lifetime_ps": 5.2, "percent_of_heat": 2.9}, {"branch": 2, "at": "q = (0, 0, 1/3)", "equivalent_wavevectors": 2, "frequency_cm-1": 29, "speed_km_per_s": 3.2, "lifetime_ps": 7.7, "percent_of_heat": 2.8}, {"branch": 1, "at": "q = (0, 1/5, 0)", "equivalent_wavevectors": 2, "frequency_cm-1": 22, "speed_km_per_s": 2.8, "lifetime_ps": 12, "percent_of_heat": 2.6}], "heat_capacity_weighted_anharmonic_linewidth_percent_of_frequency": 5.0, "cubic_forces_at_classical_thermal_displacements_percent_of_harmonic": 18, "four_phonon_percent_of_heat_carrying_phonons_scattering": 16, "tunnelling_percent_of_conductivity": 42}, "structure": {"cell": {"a": 5.389, "b": 8.413, "c": 13.901, "beta": 113.06}, "sites": [["Sr", "4e", 0.0607, 0.1666, 0.2747], ["Mn", "4e", 0.4252, 0.1474, 0.6019], ["P", "4e", 0.212, 0.7065, 0.022], ["P", "4e", 0.4127, 0.5336, 0.6686], ["O", "4e", 0.0527, 0.1701, 0.4672], ["O", "4e", 0.201, 0.6963, 0.9111], ["O", "4e", 0.2881, 0.6108, 0.5537], ["O", "4e", 0.2851, 0.0592, 0.7868], ["O", "4e", 0.2792, 0.6147, 0.7346], ["O", "4e", 0.3295, 0.1395, 0.1539], ["O", "4e", 0.4442, 0.6059, 0.097]], "relaxed_in": "r²SCAN+U (U = 1.7 eV on Mn)", "starting_structure": "a calculated one from the Materials Project"}, "ground_state": {"method": "r²SCAN+U", "program": "dft", "energy_above_hull_meV_per_atom": 0, "magnetic_order": "antiferromagnetic"}, "notes_on_the_results": {"notes": ["The direction of the lowest principal value lies along c.", "The conductivity would be 14% higher without four-phonon scattering, and unchanged in the relaxation-time approximation.", "Our own correction for the longest sound waves, which phono3py's mesh samples poorly, gives 12% of the conductivity.", "The grains' walls are taken to scatter every phonon. The conductivity in grains includes 0.58 W/(m K) of tunnelling, which was calculated again with the walls' scattering added to the modes' widths. The values by axis within one grain include tunnelling.", "Tunnelling isn't calculated again for the mean values without four-phonon scattering and with one isotope of each element, but is held at 0.58 W/(m K).", "By the fitted force constants, the lowest optical mode at Γ is 58 cm⁻¹, moving the atoms mostly along b, with 47% of its kinetic energy on Sr, 26% on O, 14% on P and 12% on Mn; and the lowest mode of the waves that double the cell, at q = (0, 0, 1/2), is 37 cm⁻¹, moving the atoms mostly along b, with 33% of its kinetic energy on O, 33% on Sr, 18% on P and 16% on Mn. Under 40 cm⁻¹ the fit can be off by tens of cm⁻¹, and can hide a weak instability. A mode can be low because its atoms are heavy, so these shares needn't show which atom is held most loosely.", "At 600 K its phonons are strongly damped. Heat then also shifts their frequencies, which is left out, and can change the value by a third or more.", "A separate calculation of its harmonic spectrum, by frozen waves, found no imaginary mode at its own wavevectors."]}, "run_times": {"this_property": ["Drawing of randomly displaced supercells: 13 s on 4 vCPUs (AMD EPYC).", "r²SCAN+U single point, 40 runs (spin-polarised): from 57 s (264 atoms, 1 k-point) to 9.6 min (440 atoms, 2 k-points) on 16 vCPUs, summing to 2.3 h.", "PBEsol+U single point, 2 runs (88 atoms, spin-polarised): 20 s (12 k-points) and 54 s (36 k-points) on 16 vCPUs.", "PBEsol+U relaxation (88 atoms, 12 k-points, spin-polarised, 7 steps): 64 s on 16 vCPUs (Intel Xeon).", "PBEsol+U single point with band energies, 2 runs (88 atoms, 36 k-points, spin-polarised): 1.7 min (bands at 21 k-points) and 3.0 min (bands at 56 k-points) on 16 vCPUs (Intel Xeon).", "PBEsol+U DFPT permittivity and Born charges with their ground state (88 atoms, 12 k-points, further k-points of its own for the field's response, spin-polarised): 8.3 min on 16 vCPUs (Intel Xeon).", "phono3py and FourPhonon, phonon Boltzmann transport with three-phonon scattering and randomly sampled four-phonon processes, after a fit of force constants to given forces (44 atoms, 105 three-phonon q-points): 15 min on 16 vCPUs (Intel Xeon).", "Together these used 45 vCPU-hours."]}}